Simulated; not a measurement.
{"formula": "Sr2CaMg5", "space_group": "I4/mmm", "property": "relaxed structure and formation energy", "method": {"name": "r²SCAN", "program": "dft", "known_error": "On alloys and other crystals with few anions or none in our tests, it missed measured formation enthalpies by 0.05 eV per atom and volumes by 1.5% on average. Its competing phases and elements may have used any of our builds. Put on one zero, their energies agreed within 0.13 meV per atom in nine of ten, but about one magnetic run in fifty ended in another state."}, "notes": ["A learned potential took the relaxation's first steps, and DFT finished it. No distortion of lower symmetry was looked for, except any that an order of spins or orbitals brings, so the crystal may be unstable against one.", "The hull is built from a list of measured and predicted phases of these elements, in the same method. Most of those were relaxed by a learned potential and then loosely by DFT, which in a few left the potential's cell as it was.", "The states at the Fermi level are averaged over about 0.1 eV.", "A label such as Mg1 counts that element's sites, in the structure's order.", "The formation energy is relative to fcc Sr (ferromagnetic in r²SCAN, unlike the real metal; the moments lower that metal by about 8 meV per Sr atom), fcc Ca and hcp Mg.", "Our list of phases has no other structure of this formula, so none was compared."], "values": {"formation_energy_eV_per_atom": -0.022, "energy_above_hull_meV_per_atom": 90, "cohesive_energy_eV_per_atom": 1.8, "band_gap_eV": 0.0, "states_at_fermi_level_per_eV_per_atom": 0.78, "unenhanced_sommerfeld_coefficient_mJ_per_K2_per_mol_of_atoms": 1.83, "density_g_per_cm3": 2.22, "volume_Å3_per_atom": 31.48, "magnetic_order": "none", "dimensions_of_bonding": 3, "is_polar": false, "nearest_neighbours_Å": {"Ca–Mg": 3.28, "Mg–Mg": 3.28, "Sr–Mg": 3.56}, "neighbours": {"Sr": "9 Mg (4 at 3.56, 4 at 3.71 and 1 at 4.02 Å) and 4 Sr at 3.91 Å", "Ca": "8 Mg at 3.28 Å [cube]", "Mg1": "8 Mg at 3.28 Å, 4 Ca at 3.90 Å and 2 Sr at 4.02 Å", "Mg2": "2 Ca at 3.28 Å, 3 Mg (2 at 3.28 and 1 at 3.54 Å) and 4 Sr (2 at 3.56 and 2 at 3.71 Å)"}, "lowest_mixture_of_other_formulas": [{"formula": "SrMg2", "space_group": "P6_3/mmc", "share_of_atoms": 0.562, "formation_energy_eV_per_atom": -0.111, "structure_is_from": "the Materials Project"}, {"formula": "CaMg2", "space_group": "P6_3/mmc", "share_of_atoms": 0.375, "formation_energy_eV_per_atom": -0.131, "structure_is_from": "the Materials Project"}, {"formula": "Sr", "share_of_atoms": 0.062}], "energy_above_that_mixture_meV_per_atom": 90}, "structure": {"cell": {"a": 5.522, "c": 16.524}, "sites": [["Sr", "4e", 0, 0, 0.2567], ["Ca", "2a", 0, 0, 0], ["Mg", "2b", 0, 0, 0.5], ["Mg", "8g", 0, 0.5, 0.107]], "relaxed_in": "r²SCAN", "before_relaxation": {"source": "a calculated one from the Alexandria database", "space_group": "I4/mmm", "cell": {"a": 5.628, "c": 15.971}, "sites": [["Sr", "4e", 0, 0, 0.2567], ["Ca", "2a", 0, 0, 0], ["Mg", "2b", 0, 0, 0.5], ["Mg", "8g", 0, 0.5, 0.1078]]}}, "notes_on_the_results": {"notes": ["No moments survive from a start with parallel spins. The first, coarse run had moments, which died in the relaxation."]}, "run_times": {"relaxation_and_ground_state": ["The learned potential PET-MAD, first guess at the structure, which DFT may not use (8 atoms): 11 s on 4 vCPUs (AMD EPYC).", "r²SCAN single point, 3 runs (8 atoms): from 7 s (147 k-points, light settings) to 18 s (147 k-points, spin-polarised, light settings) on 4 vCPUs (Intel Xeon), summing to 35 s.", "r²SCAN relaxation, 3 runs (8 atoms, 5 steps): from 9 s (392 k-points) to 13 s (147 k-points, spin-polarised) on 16 vCPUs (AMD EPYC), summing to 33 s.", "r²SCAN single point with band energies (8 atoms, 200 k-points, bands at 87 k-points): 17 s on 4 vCPUs (Intel Xeon).", "Together these used 13 vCPU-minutes."]}}